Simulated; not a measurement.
{"formula": "BaLa2VO5", "space_group": "Immm", "property": "magnetocrystalline anisotropy and orbital moments", "method": {"name": "r²SCAN with spin–orbit coupling, in the projected form, by second variation", "program": "dft", "known_error": "On insulators with first-row d³ or high-spin d⁵ ions in our tests, it missed the measured anisotropy by up to 0.35 meV per magnetic atom. On eight of those in the DFT code, second variation missed by up to 0.13 meV, which was half of that crystal's measured value, and gave the wrong sign for one with a tiny anisotropy. r²SCAN has no unique form for spins that can tilt. On 60 random magnets with small cells, in the DFT code but with older PAW data and coarser k-meshes, the spin–orbit part in its multicollinear form, which we trust less, differed from the projected form's by a median of 21%, and had the other sign for 6. In the projected form, second variation came within 10% of self-consistent runs for 56 of the 58 of those that had both."}, "notes": ["Spin–orbit coupling is added to the collinear state by second variation. In r²SCAN the spin moments within atomic spheres are V ±1.86 μB. This calculation leaves out the U, so its moments and gap differ from the ground state's. Without spin–orbit coupling, and on a rough k-mesh, the gap is about 0.2 eV.", "The anisotropy is for 0 K, and includes the dipolar energy. We haven't tested the orbital moments against measurements.", "The remaining notes are on the crystal's structure and ground state.", "In our tests on oxides, the gap in r²SCAN with a U missed measured ones by 0.5 eV on average, and was about as often too wide as too narrow.", "r²SCAN+U can choose the wrong magnetic order, or give one to a crystal that really has none."], "caution": "The crystal's structure or ground state is in some doubt; see the notes after the results.", "values": {"anisotropy_constant_MJ_per_m3": 0.037, "anisotropy_energy_meV_per_magnetic_atom": 0.033, "easy_axis": "c", "hard_axis": "[−0.03 1 0]", "direction_is_clear_of_the_known_error": false, "orbital_moments_μB": {"spins along c": {"V": -0.028}, "spins along [1 0.01 0]": {"V": -0.028}}}, "structure": {"cell": {"a": 3.982, "b": 6.013, "c": 11.776}, "sites": [["Ba", "2a", 0, 0, 0], ["La", "4j", 0.5, 0, 0.2957], ["V", "2c", 0.5, 0.5, 0], ["O", "2d", 0.5, 0, 0.5], ["O", "8l", 0, 0.2391, 0.3593]], "relaxed_in": "r²SCAN+U (U = 1 eV on V)", "starting_structure": "a calculated one from the Open Quantum Materials Database"}, "ground_state": {"method": "r²SCAN+U", "program": "dft", "energy_above_hull_meV_per_atom": 24, "magnetic_order": "antiferromagnetic"}, "notes_on_the_results": {"notes": ["In the calculated order, spins are opposed in all of the V–V pairs at 3.98 Å. The real crystal's pattern can be another.", "The easiest direction comes out as c. Spins along [1 0.01 0] cost 0.0330 meV per magnetic atom more, and along [−0.03 1 0], the hardest, 0.1278. The barrier between the first two is K = 0.0375 MJ/m³, to within about 0.0005 from the k-points and their smearing. K is less than semilocal functionals usually miss by in an insulator, so which direction is easier isn't settled. The order has less symmetry than the crystal, and this is for the domain whose spins are reversed by the shortest step along [1 −1 1] and kept by that along [111].", "In meV per magnetic atom, the energy along [1 0.01 0] less that along c is made of +0.0201 from spin–orbit coupling in second variation and +0.0128 from the dipolar fields between the atoms (without a sample's shape). Half the change in each element's spin–orbit energy is Ba −0.0011, La −0.0001, V +0.0136, O +0.0075. That splits what two elements cause together equally between them, and would add up to the first part if second order were exact.", "Orbital moments are means over a site's atoms, projected on orthogonalised (Löwdin) atomic orbitals, in second variation, and positive where parallel to the atom's spin.", "The dipolar part is summed over the spin density of the run without spin–orbit coupling. It leaves out each atom's field on itself, taking an atom to be all the points that lie nearest to it. With touching spheres as the atoms, it would be +0.0154 meV per magnetic atom, in place of +0.0128.", "In its projected form, r²SCAN sees the spin density only along the direction that is being tested, so a tilt of the spins away from that direction has no exchange field.", "The finest k-mesh has 504 points, with a smearing of 0.05 eV. The directions are compared by their free energies at that smearing. The PAW data and the cutoff, of 594 eV, are the defaults of the DFT code.", "The remaining notes are on the crystal's structure and ground state.", "The lowest calculated mixture of competing phases rests on the fitted energy of V, with which that metal's compounds are usually off by 0.1 eV for each of its atoms, and seldom by over 0.3. Alloys and other metal-rich compounds of V are left out in r²SCAN+U, and one of them might lower the mixture."]}, "run_times": {"this_property": ["r²SCAN single point (18 atoms, 63 k-points, spin-polarised): 50 s on 4 vCPUs (Intel Xeon).", "NumPy and SciPy, dipolar sum over the spin density: 15 s on 4 vCPUs (Intel Xeon).", "r²SCAN single point with force-theorem magnetic anisotropy, continued from the converged state (18 atoms, 63 k-points, 504-point k-mesh for the non-self-consistent bands, spin-polarised): 14 min on 4 vCPUs (Intel Xeon).", "Together these used 58 vCPU-minutes."]}}